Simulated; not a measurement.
{"formula": "Nd2HgO4", "space_group": "C2/m", "property": "electric field gradients and quadrupole couplings", "method": {"name": "r²SCAN", "program": "our DFT code", "known_error": "These runs use's own PAW data, which differ from the ground state's."}, "notes": ["The gradients are for atoms at rest. Vzz is the tensor's principal value of largest size. A coupling is the size of eQVzz/h, for the isotope's tabulated quadrupole moment Q (Stone, IAEA, INDC(NDS)-0833, 2021). A site's number counts its element's sites in the structure's order.", "Spin–orbit coupling is left out, which can move the gradients at and beside Hg. In our tests it moved some heavy elements' by next to nothing, and Bi's in Bi₂Se₃ by over half.", "We haven't compared a gradient at Hg with measurement, so the known error doesn't cover it.", "Any hyperfine field from the 4f moments of Nd is left out.", "The remaining notes are on the crystal's structure and ground state.", "Nd is calculated as trivalent, with its 4f electrons held in the core, so their moment and levels are left out. Its PAW file is pslibrary's, regenerated with an added f projector that was set by agreement with VASP.", "The gap in r²SCAN is usually too narrow, but the 4f levels that are left out, above all Pr's and Tb's, can really lie inside a wide gap, and make the real one narrower still.", "The ground state's values with spin–orbit coupling are our DFT code's without it, plus the changes that VASP finds in r²SCAN, since our DFT code can't add it with our PAW files that hold 4f electrons in the core."], "values": {"sites": {"Nd1": {"Vzz_1e21_V_per_m2": null}, "Nd2": {"Vzz_1e21_V_per_m2": null}, "Hg": {"Vzz_1e21_V_per_m2": -68.5, "asymmetry": 0.1, "Vzz_axis": "towards a neighbouring O", "isotope": "201Hg", "quadrupole_coupling_size_MHz": 641, "highest_NQR_line_MHz": 321}, "O1": {"Vzz_1e21_V_per_m2": 0.72, "asymmetry": 0.52, "isotope": "17O", "quadrupole_coupling_size_MHz": 0.448, "highest_NQR_line_MHz": 0.128}, "O2": {"Vzz_1e21_V_per_m2": 1.44, "asymmetry": 0.15, "isotope": "17O", "quadrupole_coupling_size_MHz": 0.888, "highest_NQR_line_MHz": 0.265}, "O3": {"Vzz_1e21_V_per_m2": 12.4, "asymmetry": 0.15, "isotope": "17O", "quadrupole_coupling_size_MHz": 7.67, "highest_NQR_line_MHz": 2.29}, "O4": {"Vzz_1e21_V_per_m2": 12.4, "asymmetry": 0.03, "isotope": "17O", "quadrupole_coupling_size_MHz": 7.66, "highest_NQR_line_MHz": 2.3}}}, "structure": {"cell": {"a": 13.905, "b": 3.819, "c": 10.279, "beta": 121.03}, "sites": [["Nd", "4i", 0.1198, 0, 0.4588], ["Nd", "4i", 0.3406, 0, 0.2007], ["Hg", "4i", 0.3852, 0, 0.8388], ["O", "4i", 0.0805, 0, 0.6541], ["O", "4i", 0.2706, 0, 0.3883], ["O", "4i", 0.2974, 0, 0.9417], ["O", "4i", 0.4632, 0, 0.7231]], "relaxed_in": "r²SCAN", "starting_structure": "a calculated one from the Materials Project"}, "ground_state": {"method": "r²SCAN", "program": "our DFT code", "energy_above_hull_meV_per_atom": 0, "magnetic_order_without_4f_moments": "none"}, "notes_on_the_results": {"notes": ["In 10²¹ V/m², Vzz comes out as −4.32 (asymmetry 0.22) at Nd1 and +12.2 (asymmetry 0.33) at Nd2. That isn't given as a value, since the 4f electrons are frozen as a round shell, which leaves out their own gradient."]}, "run_times": {"this_property": ["Our DFT code, r²SCAN single point with electric field gradients (14 atoms, 180 k-points): 25 s on 4 vCPUs (Intel Xeon)."]}}